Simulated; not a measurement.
{"formula": "Ca2Pd4Sn3Bi", "space_group": "P-4m2", "property": "Mössbauer parameters", "of": {"nucleus": "119Sn"}, "method": {"name": "r²SCAN", "program": "dft", "known_error": "In our tests its isomer shifts missed 27 measured ones by 0.12 mm/s on average, and its splittings were typically a quarter off, and too large for tin(II)."}, "notes": ["The parameters are for atoms at rest. Velocities are for the γ ray of 23.87 keV. The splitting has the sign of eQVzz, for the excited level's tabulated quadrupole moment Q of −132 mb (Stone, IAEA, INDC(NDS)-0833, 2021). A site's number counts its element's sites in the structure's order.", "The isomer shift is against CaSnO₃ or SnO₂, from the density at the nucleus by a straight line that is fitted to the measured shifts of 27 sites. How well it ranks similar crystals hasn't been tested.", "Spin–orbit coupling is left out, which can move the gradients at and beside Sn and Bi. In our tests it moved some heavy elements' by next to nothing, and Bi's in Bi₂Se₃ by over half."], "values": {"sites": {"Sn1": {"isomer_shift_mm_per_s": 2.09, "quadrupole_splitting_mm_per_s": 1.12, "Vzz_1e21_V_per_m2": -13.6, "asymmetry": 0, "Vzz_axis": "along c"}, "Sn2": {"isomer_shift_mm_per_s": 1.77, "quadrupole_splitting_mm_per_s": 0.19, "Vzz_1e21_V_per_m2": -2.27, "asymmetry": 0.26, "Vzz_axis": "along c (towards a neighbouring Pd)"}}, "mean_isomer_shift_mm_per_s": 1.87}, "structure": {"cell": {"a": 4.609, "c": 10.861}, "sites": [["Ca", "2g", 0, 0.5, 0.2365], ["Pd", "1a", 0, 0, 0], ["Pd", "1b", 0.5, 0.5, 0], ["Pd", "2g", 0, 0.5, 0.6413], ["Sn", "1c", 0.5, 0.5, 0.5], ["Sn", "2g", 0, 0.5, 0.8797], ["Bi", "1d", 0, 0, 0.5]], "relaxed_in": "r²SCAN", "starting_structure": "a calculated one from the Alexandria database"}, "ground_state": {"method": "r²SCAN", "program": "dft", "energy_above_hull_meV_per_atom": 66, "magnetic_order": "none"}, "notes_on_the_results": {"notes": ["By Löwdin's projections, Sn1's valence shell holds 1.52 s and 2.77 p electrons, of which the p orbital along the axis of Vzz holds 1.11 electrons, and the two across it 0.83 each on average; Sn2's valence shell holds 1.42 s and 2.96 p electrons, of which the p orbital along the axis of Vzz holds 0.98 electrons, and the two across it 0.99 each on average. These counts move charge from anions to cations, so they compare only between sites with like neighbours, and to about 0.03 electron. In our tests such counts followed large changes of a gradient, but not always those of about 10%. In a few test crystals an s electron was worth about +3.6 mm/s of shift, and a p electron −0.4."]}, "run_times": {"this_property": ["r²SCAN single point with electric field gradients (10 atoms, 1,690 k-points): 30 s on 16 vCPUs (AMD EPYC).", "r²SCAN single point with electric field gradients (10 atoms, 784 k-points): 54 s on 4 vCPUs (AMD EPYC).", "r²SCAN single point (10 atoms, 384 k-points): 49 s on 4 vCPUs (AMD EPYC).", "Together these used 15 vCPU-minutes."]}}